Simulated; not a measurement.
{"formula": "KIn3Cl4", "space_group": "P2/c", "property": "relaxed structure and formation energy", "method": {"name": "r²SCAN+rVV10", "program": "dft"}, "notes": ["The hull is built from a list of measured and predicted phases of these elements, in the same method. Most of those were relaxed by a learned potential and then loosely by DFT, which in a few left the potential's cell as it was.", "A label such as In1 counts that element's sites, in the structure's order.", "The formation energy is relative to bcc K, fcc In and Cl₂ molecules.", "Our list of phases has no other structure of this formula, so none was compared.", "The gap of a halide in r²SCAN+rVV10 is typically 25 to 35% too narrow, by our tests."], "structure": {"cell": {"a": 7.966, "b": 8.074, "c": 7.465, "beta": 102.15}, "sites": [["K", "2e", 0, 0.1257, 0.25], ["In", "2e", 0, 0.6707, 0.25], ["In", "2f", 0.5, 0.384, 0.25], ["In", "2f", 0.5, 0.8266, 0.25], ["Cl", "4g", 0.1978, 0.4274, 0.4471], ["Cl", "4g", 0.2939, 0.0645, 0.0479]], "relaxed_in": "r²SCAN+rVV10", "before_relaxation": {"source": "a calculated one from the Alexandria database", "space_group": "P2/c", "cell": {"a": 7.898, "b": 8.879, "c": 7.937, "beta": 107.29}, "sites": [["K", "2e", 0, 0.123, 0.25], ["In", "2e", 0, 0.6343, 0.25], ["In", "2f", 0.5, 0.3705, 0.25], ["In", "2f", 0.5, 0.8586, 0.25], ["Cl", "4g", 0.2188, 0.3989, 0.4644], ["Cl", "4g", 0.2745, 0.0936, 0.0328]]}}, "values": {"formation_energy_eV_per_atom": -1.295, "energy_above_hull_meV_per_atom": 57, "cohesive_energy_eV_per_atom": 3.06, "band_gap_eV": 2.0, "gap_is_direct": true, "least_direct_gap_eV": 2.0, "density_g_per_cm3": 3.72, "volume_Å3_per_atom": 29.33, "magnetic_order": "none", "dimensions_of_bonding": 3, "is_polar": false, "nearest_neighbours_Å": {"In–Cl": 2.74, "K–Cl": 3.08}, "neighbours": {"K": "6 Cl (2 at 3.08, 2 at 3.10 and 2 at 3.26 Å)", "In1": "4 Cl (2 at 2.74 and 2 at 3.12 Å, the nearest two 89° apart) [InCl₄, all to one side, with angles of 76, 83, 89 and 151°; 2 more Cl at 3.58 Å]", "In2": "6 Cl (2 at 3.09, 2 at 3.25 and 2 at 3.31 Å) and 1 In at 3.57 Å", "In3": "4 Cl (2 at 2.76 and 2 at 3.15 Å, the nearest two 92° apart) and 1 In at 3.57 Å [InCl₄, all to one side, with angles of 76, 82, 92 and 148°; 2 more Cl at 3.58 Å]", "Cl1": "4 In (1 at 2.74 and 3 at 3.09 to 3.31 Å) and 1 K at 3.10 Å", "Cl2": "3 In (1 at 2.76, 1 at 3.15 and 1 at 3.25 Å) and 2 K at 3.08 and 3.26 Å"}, "shortest_distances_of_other_pairs_Å": {"K–In": 3.67}, "lowest_mixture_of_other_formulas": [{"formula": "KInCl3", "space_group": "P-3", "share_of_atoms": 0.625, "formation_energy_eV_per_atom": -1.758, "structure_is_by_analogy": true}, {"formula": "In7Cl9", "space_group": "Pa-3", "share_of_atoms": 0.222, "formation_energy_eV_per_atom": -1.137, "structure_is_from": "the Materials Project"}, {"formula": "In", "share_of_atoms": 0.153}], "energy_above_that_mixture_meV_per_atom": 57}, "notes_on_the_results": {"notes": ["DFT reaches this structure both by itself and after a learned potential has taken the relaxation's first steps. No distortion of lower symmetry was looked for, except any that an order of spins or orbitals brings, so the crystal may be unstable against one.", "Through its 4 Cl, In1 shares edges with 4 In, and corners with 4 In (In–Cl–In 107 to 151°). Through its 6 Cl, In2 shares edges with 5 In, and corners with 6 In (In–Cl–In 80 to 151°). Through its 4 Cl, In3 shares edges with 3 In, and corners with 2 In (In–Cl–In 80°). That count leaves out K.", "No moments survive from a start with parallel spins.", "The band gap is direct, at a point near k = (0, 0.1, 0). Here k is in the reciprocal axes of the conventional cell."], "on_the_method": {"known_error": "On compounds with a large volume per atom in our tests, it missed measured formation enthalpies by 0.06 eV per atom and volumes by 1.7% on average. Its competing phases and elements may have used any of our builds. Put on one zero, their energies agreed within 0.13 meV per atom in nine of ten, but about one magnetic run in fifty ended in another state."}}, "run_times": {"relaxation_and_ground_state": ["The learned potential PET-MAD, first guess at the structure, which DFT may not use (16 atoms): 18 s on 4 vCPUs (AMD EPYC).", "r²SCAN+rVV10 single point, 2 runs (16 atoms, 3×3×3 k-mesh, spin-polarised): 7 to 8 s each on 16 vCPUs.", "r²SCAN+rVV10 relaxation, 4 runs (16 atoms): from 8 s (16 k-points, 2 steps) to 15 s (90 k-points, 2 steps) on 16 vCPUs, summing to 51 s.", "r²SCAN+rVV10 single point with band energies (16 atoms, 3×3×3 k-mesh, bands at 75 k-points): 8 s on 16 vCPUs (AMD EPYC).", "r²SCAN+rVV10 single point with band energies, 2 runs (16 atoms, 3×3×3 k-mesh): 25 s (bands at 5 k-points) and 34 s (bands at 8 k-points) on 4 vCPUs (Intel Xeon).", "Together these used 25 vCPU-minutes."]}}